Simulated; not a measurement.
{"formula": "Ti12PtAl3", "space_group": "P4/mmm", "property": "relaxed structure and formation energy", "method": {"name": "r²SCAN", "program": "dft", "known_error": "On alloys and other crystals with few anions or none in our tests, it missed measured formation enthalpies by 0.05 eV per atom and volumes by 1.5% on average. Its competing phases and elements may have used any of our builds. Put on one zero, their energies agreed within 0.13 meV per atom in nine of ten, but about one magnetic run in fifty ended in another state."}, "notes": ["A learned potential took the relaxation's first steps, and DFT finished it. No distortion of lower symmetry was looked for, except any that an order of spins or orbitals brings, so the crystal may be unstable against one.", "The values with spin–orbit coupling rest on a further run, with no atom moved and the spins started along c. All the others leave it out.", "The hull is built from a list of measured and predicted phases of these elements, in the same method. Most of those were relaxed by a learned potential and then loosely by DFT, which in a few left the potential's cell as it was.", "In our tests the cohesive energies of 22 transition metals missed by 0.4 eV per atom on average, and a compound carries its elements' errors in proportion.", "The states at the Fermi level are averaged over about 0.1 eV.", "A label such as Ti1 counts that element's sites, in the structure's order.", "The formation energy is relative to ω-Ti (lower in r²SCAN than its usual form), fcc Pt and fcc Al.", "Our list of phases has no other structure of this formula, so none was compared."], "caution": "Some of these results are doubtful; see the notes after them.", "values": {"formation_energy_eV_per_atom": -0.329, "energy_above_hull_meV_per_atom": 66, "cohesive_energy_eV_per_atom": 4.87, "band_gap_eV": 0.0, "states_at_fermi_level_per_eV_per_atom": 1.04, "unenhanced_sommerfeld_coefficient_mJ_per_K2_per_mol_of_atoms": 2.44, "density_g_per_cm3": 5.37, "volume_Å3_per_atom": 16.42, "magnetic_order": "antiferromagnetic", "kind_of_order_is_decided_in_this_method": false, "net_moment_μB_per_formula_unit": 0.0, "formation_energy_with_spin_orbit_eV_per_atom": -0.33, "band_gap_with_spin_orbit_eV": 0.0, "states_at_fermi_level_with_spin_orbit_per_eV_per_atom": 1.04, "dimensions_of_bonding": 3, "is_polar": false, "nearest_neighbours_Å": {"Ti–Al": 2.83, "Ti–Pt": 2.83, "Ti–Ti": 2.83}, "neighbours": {"Ti1": "4 Pt at 2.83 Å and 8 Ti at 2.87 Å [cuboctahedron]", "Ti2 and Ti3": "4 Al at 2.83 Å and 8 Ti at 2.84 to 2.89 Å [cuboctahedron]", "Ti4": "8 Ti (4 at 2.83, 2 at 2.84 and 2 at 2.87 Å), 2 Al at 2.85 Å and 2 Pt at 2.87 Å [cuboctahedron]", "Ti5": "8 Ti (4 at 2.83, 2 at 2.86 and 2 at 2.89 Å) and 4 Al (2 at 2.86 and 2 at 2.89 Å) [cuboctahedron]", "Pt": "12 Ti (4 at 2.83 and 8 at 2.87 Å) [cuboctahedron]", "Al1 and Al2": "12 Ti at 2.83 to 2.89 Å [cuboctahedron]"}, "lowest_mixture_of_other_formulas": [{"formula": "Ti3Al", "space_group": "P6_3/mmc", "share_of_atoms": 0.75, "formation_energy_eV_per_atom": -0.296, "structure_is_from": "the Materials Project"}, {"formula": "Ti3Pt", "space_group": "Pm-3n", "share_of_atoms": 0.25, "formation_energy_eV_per_atom": -0.694, "structure_is_from": "the Materials Project"}], "energy_above_that_mixture_meV_per_atom": 66}, "structure": {"cell": {"a": 4.001, "c": 16.419}, "sites": [["Ti", "1a", 0, 0, 0], ["Ti", "1b", 0, 0, 0.5], ["Ti", "2g", 0, 0, 0.2484], ["Ti", "4i", 0, 0.5, 0.1253], ["Ti", "4i", 0, 0.5, 0.3758], ["Pt", "1c", 0.5, 0.5, 0], ["Al", "1d", 0.5, 0.5, 0.5], ["Al", "2h", 0.5, 0.5, 0.2489]], "relaxed_in": "r²SCAN", "before_relaxation": {"source": "a calculated one from the Alexandria database", "space_group": "P4/mmm", "cell": {"a": 4.011, "c": 16.36}, "sites": [["Ti", "1a", 0, 0, 0], ["Ti", "1b", 0, 0, 0.5], ["Ti", "2g", 0, 0, 0.2491], ["Ti", "4i", 0, 0.5, 0.1263], ["Ti", "4i", 0, 0.5, 0.3761], ["Pt", "1c", 0.5, 0.5, 0], ["Al", "1d", 0.5, 0.5, 0.5], ["Al", "2h", 0.5, 0.5, 0.2495]]}}, "notes_on_the_results": {"notes": ["The magnetic order is undecided, since the lowest states are too close to rank with confidence. DFT often gives a metal weak moments that the real one lacks, so this one's may not be real."]}, "run_times": {"relaxation_and_ground_state": ["The learned potential PET-MAD, first guess at the structure, which DFT may not use (16 atoms): 17 s on 4 vCPUs (AMD EPYC).", "r²SCAN single point, 2 runs (16 atoms): 24 s (196 k-points, light settings) and 56 s (32 k-points, spin-polarised) on 4 vCPUs (Intel Xeon).", "r²SCAN single point, 14 runs (16 atoms): from 11 s (196 k-points, spin-polarised, light settings) to 70 s (864 k-points, spin-polarised) on 16 vCPUs, summing to 4.2 min.", "r²SCAN relaxation, 3 runs (16 atoms, spin-polarised, 5 steps): from 25 s (243 k-points) to 78 s (864 k-points) on 16 vCPUs, summing to 2.4 min.", "r²SCAN single point with band energies (16 atoms, 864 k-points, bands at 103 k-points, spin-polarised): 70 s on 16 vCPUs (AMD EPYC).", "r²SCAN single point with density of states (16 atoms, 98 k-points, 784-point k-mesh for the density of states, spin-polarised): 24 s on 16 vCPUs (AMD EPYC).", "r²SCAN+SOC single point with density of states (16 atoms, 98 k-points, 784-point k-mesh for the density of states): 2.0 min on 16 vCPUs (Intel Xeon).", "Together these used 2.8 vCPU-hours."]}}